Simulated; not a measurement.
{"formula": "GdPoAt", "space_group": "Pmmn", "property": "refractive index and optical absorption", "method": {"name": "r²SCAN+rVV10 by independent particles, moved to HSE06's gap, without excitons, local fields, phonons or spin–orbit coupling", "program": "dft", "known_error": "In our test on PbTe, whose gap spin–orbit coupling nearly closes, this method falsely made it a solar cell of 28% efficiency."}, "notes": ["Spin–orbit coupling, which is left out, may change the gap and this spectrum.", "The onsets share the error of HSE06's gap. We have no test against measurement on compounds of Po or At, and in our tests on 56 of Tl, Pb or Bi, HSE06 without spin–orbit coupling missed the measured gap by 0.5 eV on average, and was usually too wide.", "The remaining notes are on the crystal's structure and ground state.", "Nearly all the compounds of At and Po from which the hull is built are copies of like elements' compounds, so a missing competing phase is likelier than usual.", "Spin–orbit coupling, left out unless a result names it, is strong in At. In our r²SCAN tests it raised four astatides' formation energies by 0.2 eV per At atom, lowered KAtF₄'s by as much, and narrowed the astatides' gaps by up to 0.9 eV.", "The ground state's band edges weren't searched for again with spin–orbit coupling, so its gap with that may be too wide. The ground state's two gaps alone don't show whether spin–orbit coupling has inverted the bands.", "Without spin–orbit coupling, the gap in r²SCAN+rVV10 of a compound of Pb, Bi or Po can be far wider than the real one, as it is in PbTe and Bi₂Te₃.", "With spin–orbit coupling a gap in r²SCAN+rVV10 is usually too narrow, unless the bands are inverted, so it needn't be nearer the real one than the gap without.", "r²SCAN+rVV10 can choose the wrong magnetic order, or give one to a crystal that really has none."], "caution": "Some of these results are doubtful; see the notes after them.", "structure": {"origin_choice": 2, "cell": {"a": 4.435, "b": 6.303, "c": 8.859}, "sites": [["Gd", "2a", 0.25, 0.25, 0.1311], ["Po", "2b", 0.25, 0.75, 0.1269], ["At", "2b", 0.25, 0.75, 0.6157]], "relaxed_in": "r²SCAN+rVV10", "starting_structure": "a guess, made by putting other elements into another crystal's structure, with its cell estimated from like compounds, by learned potentials and a fit to DFT's volumes"}, "values": {"refractive_index_at_long_wavelengths": 2.71, "electronic_permittivity": 7.34, "refractive_index_at_589_nm": 3.34, "refractive_index_at_589_nm_by_polarisation": {"along a": 3.31, "along b": 3.71, "along c": 2.95}, "birefringence_at_long_wavelengths": 0.263, "birefringence_at_589_nm": 0.758, "abbe_number": null, "onset_of_direct_absorption_at_1_per_μm_eV": 2.07, "onset_above_band_gap_eV": 0.43, "onset_of_direct_absorption_at_10_per_μm_eV": 2.43, "direct_absorption_at_589_nm_per_μm": 1.7, "efficiency_of_an_ideal_solar_cell_0.5_μm_thick_by_direct_absorption_percent": 16.9}, "ground_state": {"method": "r²SCAN+rVV10", "program": "dft", "energy_above_hull_meV_per_atom": 5, "magnetic_order": "antiferromagnetic"}, "notes_on_the_results": {"notes": ["Spin–orbit coupling takes much of r²SCAN+rVV10's gap, so this spectrum, which lacks it, may be far from the real one.", "Every transition is moved up by 0.26 eV, which makes the least direct gap 1.71 eV, as in HSE06. The band gap in HSE06 is 1.64 eV, and without phonons nothing is absorbed between the two.", "The transition across r²SCAN+rVV10's least direct gap is forbidden or nearly so: its Kane energy 2|p|²/m is under 0.01 eV. The first transition at that point whose mean Kane energy is 1 eV or more lies 0.74 eV higher.", "Direct absorption that is under 1 per μm, but can still matter in a thick piece, begins at the least direct gap of 1.71 eV.", "Some polarisation reaches 1 per μm at 2.00 eV, and at 2.15 eV all of them do, a spread of 0.14 eV. By axis, it is first reached at 2.10 eV along a, 2.00 eV along b and 2.15 eV along c.", "Up to 9 eV, the mean ε₂, smoothed by 0.1 eV, has peaks of 10 at 2.9 eV, 7.5 at 4.6 eV and 8.1 at 5.8 eV.", "Light of 589 nm lies above the direct gap, so the index there is the real part of a complex one, which we haven't tested and which can change fast with the wavelength. The mean index rises by 0.6229 from 656 to 486 nm, for an Abbe number of 3.8, which doesn't count, since the crystal absorbs at or near those wavelengths.", "Sunlight (AM1.5G) offers 24.5 mA/cm² above the band gap of 1.64 eV, of which a film 500 nm thick on a mirror, with no reflection at its front, absorbs 13.9 by direct transitions. With only the radiative loss of a perfect absorber with that gap, a film's efficiency would be 16.9%.", "In a magnet one shift for all transitions is crude, and those within an ion's own shell, which colour many such crystals, are missing. Local fields would lower the index and the absorption most for light polarised perpendicular to its layers. In our tests on four layered semiconductors, that index less the one within the layers was 0.2 to 0.6 too high, so a large birefringence may be half the real one, and a small one many times too small or of the wrong sign. With Po and At, spin–orbit coupling could lower the edge by anything from almost nothing to about 1.2 eV, and no value from this spectrum is corrected for that. If p, d or f levels of Po and At form a band edge, spin–orbit coupling mixes them, which can brighten a weak or forbidden transition, though not one that parity forbids, and can shrink the spread between polarisations. r²SCAN+rVV10 misplaces the f levels of Gd, so the transitions from or to them are unreliable.", "The remaining notes are on the crystal's structure and ground state.", "The crystal's relaxation moved far from the starting structure."]}, "run_times": {"this_property": ["HSE06 single point with band energies (12 atoms, 20 k-points, bands at 6 k-points, spin-polarised): 2.9 min on 16 vCPUs (Intel Xeon).", "PBEsol+U single point (12 atoms, 6 k-points, spin-polarised): 33 s on 4 vCPUs (Intel Xeon).", "HSE06 single point (12 atoms, 20 k-points, spin-polarised): 67 s on 16 vCPUs (Intel Xeon).", "r²SCAN+rVV10 single point with independent-particle optics, 2 runs (12 atoms, 72 k-points, spin-polarised): 73 s (1 k-point for the optics, 70 empty bands) and 60 min (131 empty bands, k·p interpolation between the k-points) on 16 vCPUs (Intel Xeon).", "Together these used 17 vCPU-hours."]}}